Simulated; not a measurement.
{"formula": "SrPdAl4", "space_group": "Cmcm", "property": "orbital make-up of the electronic states", "method": {"name": "r²SCAN, with Löwdin's projections of the states", "program": "our DFT code", "known_error": "In our tests on 61 crystals, our DFT code and VASP agreed within 0.05 eV on a centre and 1 point on a share nine times in ten, but another choice of orbitals often changes a share by 10 to 60% of itself, and typically moves a centre by 0.1 eV, or by 0.3 for an early metal's d and 0.7 for a metal's p."}, "notes": ["Our DFT code projects the states on free atoms' orbitals, made orthogonal by Löwdin's method, and our own script averages over energy, so counts and shares are approximate.", "A shell's centre is the mean energy of the middle 80% of its filled states, over all its element's atoms, and its marks are the means around their 10% and 90% points. Its count includes its share of the bonds, so a formally empty shell has one too.", "Energies are from the Fermi level, and states are counted down to −12 eV, or −17 for Al 3p. A shell may have gaps between its marks, so its centre is a mean and needn't be a level. Weight in a distant band can pull a mark far out, and the centre too.", "Densities of states are of both spins, and are converged to about 5%, except beside narrow peaks and in dips. Those at the Fermi level are averaged over about 0.1 eV, so beside a steep edge they take in its tail.", "The rest of the states lies in shells that aren't named, such as most elements' outer s, or in no orbital, as between the atoms. Most metals' empty p shells aren't projected on, so their neighbours' counts and shares take in part of that weight.", "The empty d shell of Sr is projected on for the shares, and not for the counts.", "The d shell of Sr is wide enough to take in part of the neighbours' states, so its weight at the Fermi level can be too high."], "values": {"filled_shells": {"Pd 4d": {"electrons_per_atom": 9.3, "centre_eV": -4.27, "lower_mark_eV": -5.5, "upper_mark_eV": -2.7}, "Al 3p": {"electrons_per_atom": 2.2, "centre_eV": -2.85, "lower_mark_eV": -6.7, "upper_mark_eV": -0.6}}, "states_at_the_fermi_level_per_eV_per_atom": 0.3, "mean_states_per_eV_per_atom_in_ranges_from_the_fermi_level": {"−1.5 to 0 eV": 0.46, "−0.3 to 0 eV": 0.31, "0 to 0.3 eV": 0.29, "0 to 1.5 eV": 0.29}, "shares_at_the_fermi_level_percent": {"Al 3p": 59, "Sr 4d": 19, "Pd 4d": 7, "the rest": 16}, "states_at_the_fermi_level_per_eV_per_atom_of_its_element": {"Sr 4d": 0.33, "Pd 4d": 0.12, "Al 3p": 0.27}}, "structure": {"cell": {"a": 4.279, "b": 16.192, "c": 6.858}, "sites": [["Sr", "4c", 0, 0.3812, 0.25], ["Pd", "4c", 0, 0.724, 0.25], ["Al", "4a", 0, 0, 0], ["Al", "4c", 0, 0.574, 0.25], ["Al", "8f", 0, 0.1868, 0.0561]], "relaxed_in": "r²SCAN", "starting_structure": "a calculated one from the Alexandria database"}, "ground_state": {"method": "r²SCAN", "program": "our DFT code", "energy_above_hull_meV_per_atom": 67, "magnetic_order": "none"}, "notes_on_the_results": {"notes": ["Within 1.5 eV of the Fermi level the density of states, per eV and atom and averaged over about 0.1 eV, is highest (0.58) at −0.95 eV. Within 1.5 eV of the Fermi level it is lowest (0.24) at +0.70 eV."]}, "run_times": {"this_property": ["Our DFT code, r²SCAN single point with density of states, 2 runs (12 atoms, 405 k-points, 2,560-point k-mesh for the density of states): 22 s each on 16 vCPUs (AMD EPYC).", "Of these, the runs added for the analysis of the shells (methods run: r²SCAN) used 5.9 vCPU-minutes.", "Of these, the runs added for the analysis of the Fermi level (methods run: r²SCAN) used 5.9 vCPU-minutes.", "A calculation may also rest on runs that weren't added for it."]}}